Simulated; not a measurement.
{"formula": "GdNiSb", "space_group": "F-43m", "property": "lattice thermal conductivity", "of": {"temperature_K": 300}, "method": {"name": "the phonons' Boltzmann equation with three-phonon, four-phonon and isotope scattering but none by spins, and wave-like tunnelling between branches, on forces from r²SCAN", "program": "The DFT code, phono3py 4.13 and FourPhonon 1.3, with our own scripts for the force constants", "known_error": "In our test of r²SCAN near 300 K on 44 crystals that are bonded in three dimensions, it lay typically 13% above single crystals' measured values and 50% above polycrystals', and one in ten was off by a factor of 2. None of those was a metal or a magnet, or held hydrogen."}, "notes": ["The crystal is taken as perfectly ordered, and any mixing of its elements on one kind of site, as in a solid solution, would usually lower the conductivity, and greatly if their masses differ widely.", "The conductivity is a mean over directions, for the perfect lattice as it is at 0 K, whether or not that survives to this temperature.", "The strongest bonds set the cubic forces' share, which says little of a loosely held atom.", "The carriers' medians are weighted by the heat that each mode carries, and that of the free path needn't be the product of the other two. These medians follow whichever modes still carry the heat, so more scattering can raise them.", "Branches are counted from the lowest at each wavevector.", "The phonons' mesh has 4,913 wavevectors, and a listed mode's share of the heat is that of all its equivalent wavevectors together. The modes nearest Γ also stand for the longer waves that the mesh misses, so their shares, and those of the lowest frequencies, depend on the mesh.", "Tunnelling between branches is in the conductivity, and is left out of the shares of the heat and of the medians.", "The grains' walls are taken to scatter every phonon.", "The heat capacity and the diffusivity too are the vibrations' alone.", "Wavevectors q are in the reciprocal axes of the conventional cell.", "The values leave out spin–orbit coupling.", "The remaining notes are on the crystal's structure and ground state.", "r²SCAN can choose the wrong magnetic order, or give one to a crystal that really has none."], "caution": "Some of these results are doubtful; see the notes after them.", "values": {"conductivity_W_per_m_K": 6.8, "isotopically_pure_conductivity_W_per_m_K": 7.0, "conductivity_in_100_nm_grains_W_per_m_K": 5.0, "frequency_below_which_heat_is_carried_in_100_nm_grains_cm-1": {"50%": 86, "90%": 139}, "percent_of_heat_by_the_lowest_three_branches_in_100_nm_grains": 83, "lattice_thermal_diffusivity_mm2_per_s": 3.7, "isochoric_heat_capacity_MJ_per_m3_K": 1.85, "heat_carriers": {"median_free_path_nm": 24, "median_speed_km_per_s": 2.4, "median_lifetime_ps": 10, "percent_of_heat_capacity_that_carries_half_the_heat": 3.4}, "frequency_below_which_heat_is_carried_cm-1": {"50%": 75, "90%": 136}, "percent_of_heat_by_frequency_cm-1": {"0 to 20": 4, "20 to 40": 15, "40 to 60": 20, "60 to 80": 15, "80 to 100": 14, "100 to 120": 17, "120 to 140": 8, "140 to 160": 6, "over 160": 1}, "percent_of_heat_by_branch": {"1": 18, "2": 25, "3": 44, "4": 7, "5": 4, "6": 1, "7 to 9": 1}, "modes_that_carry_the_most_heat": [{"branch": 3, "at": "q = (3/17, 1/17, 1/17)", "equivalent_wavevectors": 24, "frequency_cm-1": 46, "speed_km_per_s": 4.4, "lifetime_ps": 35, "percent_of_heat": 4.1}, {"branch": 3, "at": "q = (2/17, 2/17, 0)", "equivalent_wavevectors": 12, "frequency_cm-1": 38, "speed_km_per_s": 4.2, "lifetime_ps": 38, "percent_of_heat": 2.2}, {"branch": 3, "at": "q = (1/17, 1/17, 1/17)", "equivalent_wavevectors": 8, "frequency_cm-1": 23, "speed_km_per_s": 4.2, "lifetime_ps": 42, "percent_of_heat": 2.1}, {"branch": 3, "at": "q = (2/17, 0, 0)", "equivalent_wavevectors": 6, "frequency_cm-1": 30, "speed_km_per_s": 4.7, "lifetime_ps": 46, "percent_of_heat": 2.0}, {"branch": 2, "at": "q = (5/17, 3/17, 1/17)", "equivalent_wavevectors": 48, "frequency_cm-1": 50, "speed_km_per_s": 2.9, "lifetime_ps": 19, "percent_of_heat": 1.6}, {"branch": 1, "at": "q = (1/17, 1/17, 1/17)", "equivalent_wavevectors": 8, "frequency_cm-1": 15, "speed_km_per_s": 2.8, "lifetime_ps": 63, "percent_of_heat": 1.4}, {"branch": 2, "at": "q = (1/17, 1/17, 1/17)", "equivalent_wavevectors": 8, "frequency_cm-1": 15, "speed_km_per_s": 2.8, "lifetime_ps": 63, "percent_of_heat": 1.4}, {"branch": 3, "at": "q = (4/17, 2/17, 0)", "equivalent_wavevectors": 24, "frequency_cm-1": 61, "speed_km_per_s": 4.2, "lifetime_ps": 14, "percent_of_heat": 1.3}], "heat_capacity_weighted_anharmonic_linewidth_percent_of_frequency": 1.2, "cubic_forces_at_classical_thermal_displacements_percent_of_harmonic": 14, "four_phonon_percent_of_heat_carrying_phonons_scattering": 9, "tunnelling_percent_of_conductivity": 1}, "structure": {"cell": {"a": 6.374}, "sites": [["Gd", "4a", 0, 0, 0], ["Ni", "4c", 0.25, 0.25, 0.25], ["Sb", "4b", 0.5, 0.5, 0.5]], "relaxed_in": "r²SCAN", "starting_structure": "a calculated one from the Materials Project"}, "ground_state": {"method": "r²SCAN", "program": "dft", "energy_above_hull_meV_per_atom": 0, "magnetic_order": "antiferromagnetic"}, "notes_on_the_results": {"notes": ["The force constants were fitted to the forces in 78 randomly displaced supercells, without the long-range forces of Born charges, which couldn't be calculated.", "The forces are those of the antiferromagnetic state that was calculated, at 0 K. Its spins then have less symmetry than the crystal, so the fit averages the force constants over their domains, and misses the harmonic forces by 0.6%. Heat that the spins carry is left out, and so is their scattering of phonons. That scattering would lower the lattice's part, above all where the spins are disordered. In our test at 300 K, MnF₂, MnO and MnTe, and NiO and Fe₂O₃ with a U, came out at 0.7 to 1.4 times their measured conductivities, but Cr₂O₃ at 3.4 times.", "The conductivity would be 12% higher without four-phonon scattering, and 2% lower in the relaxation-time approximation.", "Our own correction for the longest sound waves, which phono3py's mesh samples poorly, gives 5% of the conductivity.", "By the fitted force constants, the lowest optical mode at Γ is 156 cm⁻¹, with 53% of its kinetic energy on Sb and 41% on Ni; and the lowest mode of the waves that double the cell, at X, is 80 cm⁻¹, moving the atoms mostly across the wavevector, with 59% of its kinetic energy on Gd and 34% on Sb. A mode can be low because its atoms are heavy, so these shares needn't show which atom is held most loosely.", "A separate calculation of its harmonic spectrum, by frozen waves, found no imaginary mode at its own wavevectors.", "The remaining notes are on the crystal's structure and ground state.", "Learned potentials relaxed some other structures of this formula and put them higher, and DFT didn't calculate them, so one may still be lower.", "Without spin–orbit coupling, a narrow gap in r²SCAN of a compound of Sb, Te, Hg or Tl can be too wide as well as too narrow."]}, "run_times": {"this_property": ["Drawing of randomly displaced supercells: 1 s on 4 vCPUs (AMD EPYC).", "r²SCAN single point, 82 runs (spin-polarised): from 29 s (18 atoms, 48 k-points) to 2.2 min (30 atoms, 80 k-points) on 16 vCPUs (AMD EPYC), summing to 79 min.", "PBEsol+U single point, 3 runs (6 atoms, spin-polarised): from 7 s (64 k-points) to 29 s (864 k-points) on 4 vCPUs (AMD EPYC), summing to 51 s.", "PBEsol+U relaxation (6 atoms, 196 k-points, spin-polarised, 4 steps): 18 s on 4 vCPUs (AMD EPYC).", "PBEsol+U single point with band energies (6 atoms, 864 k-points, bands at 181 k-points, spin-polarised): 19 s on 16 vCPUs (AMD EPYC).", "PBEsol+U single point with band energies (6 atoms, 864 k-points, bands at 15 k-points, spin-polarised): 20 s on 4 vCPUs (AMD EPYC).", "phono3py and FourPhonon, phonon Boltzmann transport with three-phonon scattering and randomly sampled four-phonon processes, after a fit of force constants to given forces (3 atoms, 4,913 three-phonon q-points): 68 s on 16 vCPUs (AMD EPYC).", "Together these used 21 vCPU-hours."]}}